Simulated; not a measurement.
{"formula": "Sr2NiAu", "space_group": "Amm2", "property": "optical response and colour of a metal", "method": {"name": "r²SCAN", "program": "dft", "known_error": "In our tests on 21 metals, its reflectance near 633 nm missed the measured one by 4 percentage points in the median, but by 19 to 28 in copper, TiN and AuAl₂, and in an earlier test by 38 in VN."}, "notes": ["The spectrum is that of independent particles, without local fields or spin–orbit coupling. The free electrons' damping isn't calculated, but taken as 0.1 eV. The transitions between bands are smeared by 0.1 eV, and their lifetimes, which would smooth peaks and dips, are left out.", "A reflectance is a flat surface's at normal incidence, and the colour is that of its mirror reflection in daylight. They and ε are means over polarisations. The film is free-standing and has that mean ε, and the sunlight is AM1.5G. The sphere is far smaller than the wavelength, and a value for a range is a mean over photon energy. The dip is the lowest clear local minimum from 390 to 750 nm, and its place is only rough.", "r²SCAN puts the filled d bands of Au too high, so any transitions from them begin too low, in a true metal by some tenths of an eV.", "The lowest plasmon is taken as the first energy at which ε₁ rises through zero with an ε₂ under 2, or under 5 if that zero is sharp. The strongest peak of energy loss can lie far higher."], "structure": {"cell": {"a": 4.431, "b": 4.41, "c": 11.332}, "sites": [["Sr", "2a", 0, 0, 0], ["Sr", "2b", 0.5, 0, 0.2824], ["Ni", "2a", 0, 0, 0.6959], ["Au", "2b", 0.5, 0, 0.5793]], "relaxed_in": "r²SCAN", "starting_structure": "a calculated one from the Alexandria database"}, "values": {"unscreened_plasma_energy_of_free_electrons_eV": 3.56, "least_unscreened_plasma_energy_over_polarisations_eV": 2.47, "polarisation_of_plasmon_and_onset": "along a", "lowest_plasmon_eV": 5.0, "interband_onset_eV": null, "width_of_clear_window_above_plasmon_eV": 0.0, "reflectance_percent": {"450 nm": 52, "550 nm": 50, "633 nm": 51, "650 nm": 50}, "permittivity_at_633_nm": {"ε1": -0.99, "ε2": 15}, "dip_in_reflectance": {"wavelength_nm": 690, "reflectance_percent": 49}, "interband_ε2": {"0.5 eV": 20, "0.75 eV": 26, "1 eV": 18, "1.25 eV": 18, "1.5 eV": 17, "2 eV": 14, "3 eV": 7.3, "5 eV": 2.8}, "plasmonic_quality_−ε1/ε2_at_633_nm": 0.07, "colour_CIELAB": {"L*": 77, "a*": 0, "b*": -2, "C*": 2}, "sunlight_absorbed_by_an_opaque_piece_percent": 46, "daylight_through_a_10_nm_film_percent": 33, "width_of_hyperbolic_range_eV": 0.0, "absorption_of_a_small_sphere_in_water_um2_per_um3": {"400 to 700 nm": 24, "700 to 1350 nm": 8.0}, "mean_interband_ε2_from_800_to_2500_nm": 20}, "ground_state": {"method": "r²SCAN", "program": "dft", "energy_above_hull_meV_per_atom": 86, "magnetic_order": "none"}, "notes_on_the_results": {"notes": ["The free electrons' plasma energy is 3.56 eV (4.5 along a, 3.4 along b and 2.5 along c). The plasmon is given for light polarised along a, where the crystal conducts best. With the transitions between bands, the lowest plasmon lies at 5.00 eV, where that polarisation's ε₁ rises through zero and ε₂, with the free electrons' part, is 1.7. By axis, the lowest plasmons are: 5.00 eV along a, 3.92 eV (a zero at 1.10 eV is too damped) along b and 7.76 eV (a zero at 0.39 eV is too damped) along c.", "Up to 8 eV, the mean ε₂ of the transitions between bands has local peaks of 27 at 0.7 eV and 3.6 at 6.2 eV. For light polarised along a, the ε₂ of the transitions between bands is already over 1 at 0.3 eV, the lowest energy that is looked at, so no onset is given. It is over 1 at the plasmon, so no clear window, in which it would stay under 1, opens there.", "At 633 nm, by axis, ε is −8.6 + 16i along a, 1.7 + 12i along b and 4.0 + 16i along c. Depending on the polarisation, it reflects 63% along a, 42% along b and 46% along c, a contrast of 20 points by the unrounded values.", "Between 0.5 and 5 eV, a small sphere of it in water absorbs with its most prominent peak at 3.85 eV, where its cross-section for each volume is 116 μm² per μm³ and ε is −3.2 + 2.0i for the polarisation that absorbs most. The sphere's plasmon needs ε₁ near −3.5 and a small ε₂.", "From 0.40 eV to 2.38 eV, ε₁ is negative for one polarisation and positive for another, and that is the widest of several such stretches. But to count as hyperbolic it has to be larger in size than ε₂ in both, and no such range is 0.05 eV wide. Within that stretch it comes nearest at 0.56 eV, where ε is −35 + 46i along a, −19 + 22i along b and 15 + 24i along c."]}, "run_times": {"this_property": ["r²SCAN single point with independent-particle optics (4 atoms, 560 k-points, 140-point k-mesh for the optics, 76 bands, k·p interpolation between the k-points): 62 s on 4 vCPUs (Intel Xeon)."]}}